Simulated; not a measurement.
{"formula": "YPdZn", "space_group": "C2/m", "property": "plasma frequency and Fermi velocity", "method": {"name": "r²SCAN", "program": "The DFT code and BoltzTraP2 26.3.1", "known_error": "In our tests on 28 metals, its plasma frequencies missed the measured ones by 13% in the median and were mostly too high, most of all in the magnets Fe and FeSn, at 1.7 and 2.6 times the measured."}, "notes": ["BoltzTraP2 interpolated the bands from 3466 irreducible k-points. The sums over the Fermi surface are at 300 K, without spin–orbit coupling. The plasma frequency is Drude's, unscreened. All electrons are taken to have one mean free path λ, which isn't calculated. Correlations that make electrons heavier are left out."], "caution": "The crystal's structure or ground state is in some doubt; see the notes after the results.", "structure": {"cell": {"a": 9.912, "b": 4.388, "c": 6.871, "beta": 128.42}, "sites": [["Y", "4i", 0.0511, 0, 0.3038], ["Pd", "4i", 0.3326, 0, 0.2886], ["Zn", "4i", 0.3343, 0, 0.8997]], "relaxed_in": "r²SCAN", "starting_structure": "a calculated one from the Alexandria database"}, "values": {"plasma_frequency_eV": 4.44, "rms_fermi_velocity_1e5_m_per_s": 4.98, "resistivity_times_mean_free_path_1e-16_ohm_m2": 13.8, "lowest_plasma_frequency_eV": 3.39, "highest_plasma_frequency_eV": 5.29, "resistivity_times_mean_free_path_along_best_axis_1e-16_ohm_m2": 10.5, "resistivity_times_mean_free_path_along_worst_axis_1e-16_ohm_m2": 22.1}, "ground_state": {"method": "r²SCAN", "program": "dft", "energy_above_hull_meV_per_atom": 46, "magnetic_order": "none"}, "notes_on_the_results": {"notes": ["The plasma frequency is 5.29 eV along b, 4.43 at 18° from c and 3.39 at 18° from the normal to the bc plane, with a root mean square of 4.44. On their own k-mesh, these sums have 0.59 states per eV and atom at the Fermi level.", "The resistivity times λ is 10.5 × 10⁻¹⁶ Ω m² along b, 13.1 at 14° from the normal to the ab plane and 22.1 at 14° from a, with a harmonic mean of 13.8.", "The remaining notes are on the crystal's structure and ground state.", "The crystal lies 46 meV per atom above another structure of this formula, one from the Materials Project in space group Pnma."]}, "run_times": {"this_property": ["r²SCAN single point with band energies (6 atoms, 384 k-points, bands at 176 k-points): 39 s on 4 vCPUs (Intel Xeon).", "r²SCAN single point with band energies, 7 runs (6 atoms, 384 k-points): from 7 s (bands at 320 k-points) to 31 s (bands at 1,277 k-points) on 16 vCPUs (Intel Xeon), summing to 2.0 min.", "BoltzTraP2, band interpolation and Boltzmann transport, 3 runs (6 atoms): from 5 s (4 bands, 176 irreducible k-points) to 11 s (5 bands, 1,277 irreducible k-points) on 4 vCPUs (AMD EPYC), summing to 22 s.", "BoltzTraP2, band interpolation and Boltzmann transport (6 atoms, 5 bands, 3,466 irreducible k-points): 24 s on 32 vCPUs (AMD EPYC).", "Together these used 50 vCPU-minutes."]}}